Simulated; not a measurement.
{"formula": "CuBeGaSe3", "space_group": "Cm", "property": "point defect", "of": {"defect": "Be on Ga's site"}, "method": {"name": "HSE06 supercell at one k-point, with the atoms held where r²SCAN left them after a search in PBEsol, and corrected for its size", "program": "VASP 6.6.1, with our DFT code for the band gap and the permittivities, and pydefect 0.10.1 for the correction"}, "notes": ["Charges from +1 to −1 were calculated, in a supercell of 54 atoms whose images lie 11.5 Å apart. There, at one mean-value k-point, away from Γ, VASP relaxed eight defect structures with PBEsol, and then, with r²SCAN, the best at each charge that the defect held. A relaxation stops, often at its first step in the second functional, once it is predicted to gain under 4 meV more in the first or 8 meV in the second, and that gain is counted. One that runs out of steps may have up to 50 meV left. The size correction (after Kumagai and Oba) uses a static permittivity of 9.7 to 10.3 by axis.", "Only the nearest neighbours are listed, so longer bonds may be left out.", "The remaining notes are on the crystal's structure and ground state.", "r²SCAN puts Cu's and Ag's filled d levels too high, so such a compound's gap is typically 0.6 to 1.1 eV too narrow, and can close."], "caution": "Some of these results are doubtful; see the notes after them.", "values": {"host_band_gap_eV": 1.79, "stable_charges": [0, -1], "transition_levels": [{"charges": "0/-1", "above_valence_band_eV": null, "below_conduction_band_eV": null}]}, "structure": {"cell": {"a": 12.736, "b": 3.841, "c": 5.482, "beta": 115.42}, "sites": [["Cu", "2a", 0, 0, 0], ["Be", "2a", 0.3395, 0, 0.3417], ["Ga", "2a", 0.6694, 0, 0.6829], ["Se", "2a", 0.1771, 0, 0.4139], ["Se", "2a", 0.4933, 0, 0.7338], ["Se", "2a", 0.8373, 0, 0.1153]], "relaxed_in": "r²SCAN", "starting_structure": "a calculated one, made by putting other elements into a structure from the Materials Project or the Crystallography Open Database and relaxing it with the learned potential PET-OMat"}, "ground_state": {"method": "r²SCAN", "program": "our DFT code", "energy_above_hull_meV_per_atom": 27, "magnetic_order": "none"}, "notes_on_the_results": {"notes": ["VASP then ran HSE06 on two of the defect's structures and on the perfect cell, with the atoms held. Those are the states that were stable in r²SCAN or might become so, and the hybrid hasn't tested any other charge. The valence-band top is the perfect cell's highest level, moved by r²SCAN's step from its k-point to the true top, and the gap of 1.8 eV is HSE06's by our DFT code.", "A carrier is widely spread in the hybrid. In so small a cell its exchange with itself and the size correction then make its level too deep, so that isn't settled. In our tests such acceptors came out 0.15 to 0.35 eV deeper than measured.", "As the Fermi level rises through the gap, the defect's charge goes from 0 to −1. (0/−1) isn't settled, and came out 0.15 eV above the valence-band top and 1.65 eV below the conduction-band bottom. No positive state was found to be stable in the gap.", "Counting from the valence-band top, the study from r²SCAN's energies, in the same gap, has (0/−1) shallow, about 0.12 eV from the valence-band top by a hydrogen-like model.", "At a charge of −1, it has 4 Se at 2.22 to 2.31 Å, where Ga had 4 Se at 2.38 to 2.45 Å. At a charge of 0, with one unpaired electron and 73% of the atoms' spin on three Cu and three Se, it has 4 Se at 2.22 to 2.29 Å, where Ga had 4 Se at 2.38 to 2.45 Å.", "At a charge of 0 a carrier has a wide orbital, which in so small a cell gains up to 0.12 eV too much by exchange with itself, so it may be bound that much less."], "on_the_method": {"known_error": "This sort of defect wasn't checked systematically, but donors' levels deeper than 0.1 eV were 0.3 eV from measured ones on average, and anion vacancies' 0.5 eV."}}, "run_times": {"this_property": ["Our DFT code, r²SCAN single point (6 atoms, 72 k-points): 5 s on 4 vCPUs (AMD EPYC 9R45).", "Our DFT code, HSE06 single point with band energies (6 atoms, 135 k-points, bands at 4 k-points): 91 s on 16 vCPUs (AMD EPYC).", "Our DFT code, r²SCAN single point with band energies (6 atoms, 144 k-points, bands at 4 k-points): 9 s on 4 vCPUs (AMD EPYC).", "Our DFT code, r²SCAN DFPT Γ-point phonons, permittivity and Born charges with their ground state (6 atoms, 192 k-points, 1,296-point k-mesh for the density and further k-points of its own for the field's response): 2.0 min on 16 vCPUs (AMD EPYC).", "pydefect, finite-size charge corrections, 8 runs: 2 s each on 4 vCPUs (AMD EPYC), summing to 16 s.", "Its runs, timed or not, include those on the perfect crystal, and the semilocal search for the defect's structures."]}}